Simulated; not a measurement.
{"formula": "RaMnP2O7", "space_group": "P-1", "property": "refractive index and optical absorption", "method": {"name": "r²SCAN+U by independent particles, moved to HSE06's gap, without excitons, local fields, phonons or spin–orbit coupling", "program": "dft", "known_error": "We have no test on magnets, and in our tests on 54 other crystals with direct gaps over 1.2 eV, it missed the refractive index measured below the gap by 3% on average."}, "notes": ["In a magnet one shift for all transitions is crude, and those within an ion's own shell, which colour many such crystals, are missing.", "The onsets share the error of HSE06's gap. We have no test on such salts of divalent manganese, and in our tests on ten ionic halides without moments, to which it gave 4 to 6 eV, HSE06 was 1.1 to 2.6 eV narrower than the measured band gap.", "The remaining notes are on the crystal's structure and ground state.", "Nearly all the compounds of Ra from which the hull is built are copies of like elements' compounds, so a missing competing phase is likelier than usual.", "In our tests on oxides of divalent Mn or Ni, the gap in r²SCAN with a U was mostly too narrow, by up to 1.8 eV.", "r²SCAN+U can choose the wrong magnetic order, or give one to a crystal that really has none."], "values": {"refractive_index_at_long_wavelengths": 1.68, "electronic_permittivity": 2.81, "refractive_index_at_589_nm": 1.69, "refractive_index_at_589_nm_by_polarisation": {"at 23° from b": 1.68, "at 12° from c": 1.69, "at 30° from a": 1.7}, "birefringence_at_long_wavelengths": 0.019, "birefringence_at_589_nm": 0.02, "abbe_number": 71, "onset_of_direct_absorption_at_1_per_μm_eV": 6.21, "onset_above_band_gap_eV": 0.84, "onset_of_direct_absorption_at_10_per_μm_eV": 7.63, "direct_absorption_at_589_nm_per_μm": 0, "efficiency_of_an_ideal_solar_cell_0.5_μm_thick_by_direct_absorption_percent": 0.0}, "structure": {"cell": {"a": 5.48, "b": 7.416, "c": 7.749, "alpha": 102.53, "beta": 91.03, "gamma": 93.05}, "sites": [["Ra", "2i", 0.2183, 0.2728, 0.4326], ["Mn", "2i", 0.2074, 0.116, 0.8983], ["P", "2i", 0.2853, 0.6843, 0.9033], ["P", "2i", 0.2861, 0.767, 0.2853], ["O", "2i", 0.0622, 0.8844, 0.2995], ["O", "2i", 0.0971, 0.8348, 0.9072], ["O", "2i", 0.2231, 0.514, 0.7646], ["O", "2i", 0.2656, 0.6277, 0.0932], ["O", "2i", 0.2835, 0.6499, 0.4222], ["O", "2i", 0.4572, 0.2281, 0.1033], ["O", "2i", 0.4774, 0.1125, 0.7056]], "relaxed_in": "r²SCAN+U (U = 1.7 eV on Mn)", "starting_structure": "a guess, made by putting other elements into another crystal's structure, with its cell estimated from like compounds, by learned potentials and a fit to DFT's volumes"}, "ground_state": {"method": "r²SCAN+U", "program": "dft", "energy_above_hull_meV_per_atom": 0, "magnetic_order": "antiferromagnetic"}, "notes_on_the_results": {"notes": ["Every transition is moved up by 1.02 eV, which makes the least direct gap 5.38 eV, as in HSE06. That is also its band gap, to within 0.02 eV.", "The transition across r²SCAN+U's least direct gap is forbidden or nearly so: its Kane energy 2|p|²/m is under 0.01 eV. The first transition at that point whose mean Kane energy is 1 eV or more lies 2.50 eV higher.", "Direct absorption that is under 1 per μm, but can still matter in a thick piece, begins at the least direct gap of 5.38 eV.", "Some polarisation reaches 1 per μm at 6.03 eV, and each has done so by 6.80 eV. But they don't all reach it at once until 7.12 eV."]}, "run_times": {"this_property": ["HSE06 single point with band energies (44 atoms, 8 k-points, bands at 1 k-point, spin-polarised): 58 s on 32 vCPUs (AMD EPYC).", "r²SCAN+U single point with independent-particle optics, 2 runs (44 atoms, 72 k-points, spin-polarised): 4.6 min (1 k-point for the optics, 116 empty bands) and 64 min (171 empty bands, k·p interpolation between the k-points) on 16 vCPUs (Intel Xeon).", "Together these used 19 vCPU-hours."]}}